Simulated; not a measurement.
{"formula": "Sr3SnBr8", "space_group": "C222", "property": "Bader charges", "method": {"name": "r²SCAN+rVV10, with Bader's analysis of the density", "program": "our DFT code", "known_error": "In our tests on over 100 crystals, our DFT code's and VASP's mean charges of an element differed by 0.01 e in the median, and by about 0.3 e at most, in perchlorates, where our DFT code's match a calculation with all the electrons."}, "notes": ["Sites are numbered by element in the order of the structure's list, and are given only where an element's atoms differ by 0.05 e or more.", "A Bader charge is not an oxidation state: in a salt it's usually smaller, and in an alloy it also counts how the atoms share the space.", "Our own script averages the atoms' charges, and gives any maximum of the density on a bond between two like atoms of a non-metal or metalloid to those atoms.", "The values leave out spin–orbit coupling.", "The remaining notes are on the crystal's structure and ground state.", "The gap of a halide in r²SCAN+rVV10 is typically 25 to 35% too narrow, by our tests.", "With spin–orbit coupling a gap in r²SCAN+rVV10 is usually too narrow, so it needn't be nearer the real one than the gap without."], "structure": {"cell": {"a": 8.271, "b": 12.921, "c": 8.783}, "sites": [["Sr", "2a", 0, 0, 0], ["Sr", "4k", 0.25, 0.25, 0.7484], ["Sn", "2d", 0, 0, 0.5], ["Br", "4g", 0, 0.2345, 0], ["Br", "4h", 0, 0.2307, 0.5], ["Br", "8l", 0.2495, 0.0142, 0.7461]], "relaxed_in": "r²SCAN+rVV10", "starting_structure": "a calculated one from the Alexandria database"}, "values": {"mean_charges_e": {"Sr": 1.59, "Sn": 1.18, "Br": -0.74}, "charges_of_unlike_sites_e": {"Br1": -0.8, "Br2": -0.73, "Br3": -0.72}, "mean_basin_volumes_Å3": {"Sr": 19.5, "Sn": 23.7, "Br": 44.9}}, "ground_state": {"method": "r²SCAN+rVV10", "program": "our DFT code", "energy_above_hull_meV_per_atom": 80, "magnetic_order": "none"}, "notes_on_the_results": {"notes": ["The basins leave out 6% of the cell, where the density is under 0.001 electrons per bohr³."]}, "run_times": {"this_property": ["Our DFT code, r²SCAN+rVV10 single point with Bader charges (12 atoms, 96 k-points): 48 s on 4 vCPUs (Intel Xeon)."]}}